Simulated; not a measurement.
{"formula": "ScInS2", "space_group": "P6_3/mmc", "property": "lattice thermal conductivity", "of": {"temperature_K": 300}, "method": {"name": "harmonic phonons by finite displacements in r²SCAN", "program": "Our DFT code for the forces and phonopy 4.13 for the interpolation, with our own scripts for the force constants and sums", "known_error": "In our tests of r²SCAN, 11 of 136 crystals with a measured structure had an imaginary mode, and in 7 crystals whose lowest mode was at 20i to 73i cm⁻¹, VASP's lay within 9 cm⁻¹ of it."}, "caution": "Some of these results are doubtful; see the notes after them.", "structure": {"cell": {"a": 3.738, "c": 14.89}, "sites": [["Sc", "2a", 0, 0, 0], ["In", "2c", "1/3", "2/3", 0.25], ["S", "4f", "1/3", "2/3", 0.5967]], "relaxed_in": "r²SCAN", "starting_structure": "a calculated one, made by putting other elements into a structure from the Materials Project or the Crystallography Open Database and relaxing it with the learned potential PET-OMat"}, "values": {"conductivity_W_per_m_K": null}, "ground_state": {"method": "r²SCAN", "program": "our DFT code", "energy_above_hull_meV_per_atom": 42, "magnetic_order": "none"}, "notes_on_the_results": {"notes": ["No conductivity was calculated, since the Boltzmann equation needs every phonon to be real.", "There are imaginary modes at 2 of the 4 wavevectors that were calculated. The lowest calculated mode is 36i cm⁻¹ at M. It has 99% of its kinetic energy on In, and moves the atoms mostly along c. In moves furthest. So the crystal would distort at 0 K, unless zero-point motion prevents it. Heat can make such a structure stable, which harmonic phonons can't show.", "The remaining notes are on the crystal's structure and ground state.", "At its size, the gap in r²SCAN is typically 20 to 40% too narrow, by our tests, and can be under half the real one."]}, "run_times": {"this_property": ["Our DFT code, r²SCAN single point (8 atoms, 576 k-points): 16 s on 4 vCPUs (AMD EPYC).", "Our DFT code, r²SCAN single point, 17 runs: from 22 s (8 atoms, 576 k-points) to 59 s (16 atoms, 288 k-points) on 16 vCPUs (AMD EPYC), summing to 12 min.", "Our DFT code, r²SCAN DFPT permittivity and Born charges with their ground state (8 atoms, 98 k-points, further k-points of its own for the field's response): 32 s on 4 vCPUs (AMD EPYC).", "phonopy, phonon spectrum and thermal properties from given force constants (8 atoms): 2 s on 4 vCPUs (AMD EPYC).", "phonopy, phonon density of states from given force constants (8 atoms): 2 s on 4 vCPUs (AMD EPYC).", "Together these used 3.3 vCPU-hours."]}}